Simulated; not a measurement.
{"formula": "MgZnO2", "space_group": "R-3m", "property": "effective masses", "method": {"name": "r²SCAN without spin–orbit coupling or phonons, as the bare bands' conductivity masses, averaged over each edge's carriers at 300 K", "program": "The DFT code and BoltzTraP2 26.3.1", "known_error": "In our tests against HSE06 with spin–orbit coupling, r²SCAN's mean masses were 8% off for the electrons of 12 semiconductors and 13% off for the holes of nine, which were mostly too light."}, "notes": ["A carrier's mass is the harmonic mean over directions.", "The distance to the next band is the least at one k-point, among the states within 0.1 eV of the edge.", "Coordinates of k are in the reciprocal axes of the conventional cell.", "The remaining notes are on the crystal's structure and ground state.", "The gap in r²SCAN is typically 20 to 30% too narrow, by our tests."], "values": {"electron_mass_mₑ": 0.31, "electron_masses_by_direction_mₑ": {"in the ab plane": 0.31, "along c": 0.3}, "electron_density_of_states_mass_mₑ": 0.3, "effective_density_of_conduction_states_at_300_K_per_cm3": 4.2e+18, "conduction_bottom_at": "Γ", "distance_to_the_next_conduction_band_eV": 3.92, "hole_mass_mₑ": 2.2, "hole_masses_by_direction_mₑ": {"in the ab plane": 2.0, "along c": 2.6}, "hole_density_of_states_mass_mₑ": 4.0, "effective_density_of_valence_states_at_300_K_per_cm3": 2e+20, "valence_top_at": "zone-boundary point k = (0, 0, 1.5)", "distance_to_the_next_valence_band_eV": 0.0}, "structure": {"cell": {"a": 3.001, "c": 14.626}, "sites": [["Mg", "3a", 0, 0, 0], ["Zn", "3b", 0, 0, 0.5], ["O", "6c", 0, 0, 0.2523]], "relaxed_in": "r²SCAN", "starting_structure": "a calculated one from the Alexandria database"}, "ground_state": {"method": "r²SCAN", "program": "dft", "energy_above_hull_meV_per_atom": 50, "magnetic_order": "none"}, "notes_on_the_results": {"notes": ["Two bands meet at the valence top."]}, "run_times": {"this_property": ["r²SCAN single point with band energies, 5 runs (4 atoms, 256 k-points): from 4 s (bands at 144 k-points) to 5 s (bands at 320 k-points) on 4 vCPUs (AMD EPYC), summing to 21 s.", "BoltzTraP2, band interpolation and Boltzmann transport (4 atoms, 3 bands, 657 irreducible k-points): 13 s on 4 vCPUs (AMD EPYC).", "Together these used 2.3 vCPU-minutes."]}}